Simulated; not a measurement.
{"material": "Pnma TiB(001) on Pm-3m VRh₃(100)", "family": "joints between two conductors", "design": {"substrate": "VRh3", "film": "TiB", "fit": 1}, "method": "One abrupt interface between two stoichiometric slabs in vacuum, at 0 K, with the film strained to the substrate. Indices are on the axes of each space group's standard setting. Each crystal was relaxed beforehand in r²SCAN+rVV10 in VASP. The learned potential PET-MAD ranked its faces and endings, and with D3 chose the arrangement, and but for magnetic metals and some other magnets set the film's thinning and inner displacements and each slab's far face, which DFT holds as they are. r²SCAN+rVV10 in our DFT code (PAW, 480 eV, dipole correction) relaxed up to 6 Å on each side of the interface, and the same atoms of each slab alone, for up to three pairs of endings. The values are those of the pair with the highest work of separation less the cost of its two cuts, which is the potential's less what the bare slabs gain in DFT.", "check_against_measurements": {"summary": "The works were compared with published values for 30 pairs. The 6 pairs of solid elements, whose values rest on estimated surface energies, were 0.27 J/m² off (root mean square), but the 24 of a metal on a carbide, nitride or boride, mostly measured as liquid drops and then raised by 28% (the median by which the solid metals' calculated surface energies exceed their liquids' measured surface tensions), were 1.3 J/m² too high on average, and their differences hardly beat predicting none (1.15 against 1.26 J/m²). The work functions of 41 faces, nearly all of elements, were 0.31 eV off, and 0.11 eV too low on average. Works between other compounds, and the distance, are unchecked. About a fifth of the library was added after this comparison: most of its magnets, ordered alloys and semimetals, every crystal of over 24 atoms, and those with Pr, Nd or a noble gas.", "properties": {"work of separation": {"bar": "missed, with an error in a change of 1.18 J/m², against a bar of 0.45 and 1.44 for predicting no change", "least_change_taken_as_resolved": "1.45 J/m²"}, "contact potential": {"bar": "missed, with an error in a change of 0.41 eV, against a bar of 0.30 and 0.82 for predicting no change", "least_change_taken_as_resolved": "0.45 eV"}}}, "warnings": ["Nothing tests how far the two crystals would react in time, or whether this interface could be grown. Other faces, endings or oxygen contents can give very different values."], "substrate": {"formula": "VRh3", "space_group": "Pm-3m", "lattice_lengths_A": [3.769, 3.769, 3.769], "face": "(100)", "cells_in_the_ending": 1, "outer_planes_before_relaxing": "VRh, Rh₂ at 1.9 Å", "on_the_relaxed_bare_face": "each element's outermost atom lies at a depth of 0.0 Å for Rh and 0.2 Å for V", "bare_work_function_eV": 5.02}, "film": {"formula": "TiB", "space_group": "Pnma", "lattice_lengths_A": [6.101, 3.047, 4.554], "face": "(001)", "cells_in_the_ending": 1, "outer_planes_before_relaxing": "TiB, TiB at 1.3 Å, TiB at 2.3 Å", "on_the_relaxed_bare_face": "each element's outermost atom lies at a depth of 0.0 Å for Ti and 0.1 Å for B", "note": "The lattice lengths are the unstrained crystal's, and the bare levels the strained film's.", "bare_work_function_eV": 3.58}, "fit": "4 cells of TiB(001) on 5 of VRh₃(100), with [120] along [012], in 71.0 Å² and 176 atoms; the film is strained by −2.2% and −2.3% in the plane and +1.1% along its normal", "values": {"work_of_separation_J_per_m2": 5.13, "shortest_distance_across_A": 2.07, "contact_potential_eV": -1.44}, "standard_errors": {}, "definitions": {"work_of_separation_J_per_m2": "The energy to part the interface into two relaxed slabs, with the film still strained.", "shortest_distance_across_A": "The shortest distance between an atom of the substrate and one of the film.", "contact_potential_eV": "The film's work function less the substrate's, on the bare faces that join."}, "search": ["the learned potential PET-MAD, with D3's dispersion, relaxed 48 placings of 6 pairs of endings, and has a work of separation of 5.62 J/m² for this one", "VRh₃ ends, before relaxing and in one cell of its face, in VRh, Rh₂ at 1.9 Å", "TiB ends, before relaxing and in one cell of its face, in TiB, TiB at 1.3 Å, TiB at 2.3 Å"], "other_endings": ["in the same DFT with VRh₃ ending in Rh₂, VRh at 1.9 Å and TiB ending in B, TiB at 1.0 Å, TiB at 2.2 Å, which ranks 0.16 J/m² behind: contact potential −0.12 eV and work of separation 5.25 J/m², with a bare work function of 4.69 eV for VRh₃, a bare work function of 4.56 eV for TiB and B–Rh nearest across (its joined cell's furthest atom, of B, moved 2.40 Å; less sure, for a rearranged joined cell, a rearranged bare slab and the start of a reaction or of mixing)", "in the same DFT with TiB ending in B, TiB at 1.0 Å, TiB at 2.2 Å, which ranks 0.31 J/m² behind: contact potential −0.45 eV and work of separation 5.10 J/m², with a bare work function of 4.56 eV for TiB and B–V nearest across (its joined cell's furthest atom, of Rh, moved 2.19 Å; less sure, for a rearranged joined cell and a rearranged bare slab)"], "bonding": "shortest distance across 2.07 Å (B–Rh, the film's atom first); contacts within 1.17 times their covalent radii and 0.7 Å of both atoms' shortest: B–Rh 12.7 per nm² at 2.07–2.41 Å, B–V 8.4 per nm² at 2.17–2.41 Å, Ti–Rh 18.3 per nm² at 2.38–2.82 Å, Ti–V 11.3 per nm² at 2.53–2.96 Å", "structure": {"cell_A": [[3.769, 7.539, 0.0], [-7.539, 3.769, 0.0], [0.0, 0.0, 40.32]], "symbols": "Rh Rh V Rh Rh Rh V Rh Rh Rh V Rh Rh Rh V Rh Rh Rh V Rh Rh Rh V Rh Rh Rh V Rh Rh Rh V Rh Rh Rh V Rh Rh Rh V Rh Rh Rh V Rh Rh Rh V Rh Rh Rh V Rh Rh Rh V Rh Rh Rh V Rh Rh Rh V Rh Rh Rh V Rh Rh Rh V Rh Rh Rh V Rh Rh Rh V Rh B Ti Ti B B Ti Ti B B Ti Ti B B Ti Ti B B Ti Ti B B Ti Ti B B Ti Ti B B Ti Ti B B Ti Ti B B Ti Ti B B Ti Ti B B Ti Ti B B Ti Ti B B Ti Ti B B Ti Ti B B Ti Ti B B Ti Ti B B Ti Ti B B Ti Ti B B Ti Ti B B Ti Ti B B Ti Ti B B Ti Ti B B Ti Ti B", "substrate_atoms": 80, "positions_from_the_learned_potential_A": [[-3.77, 5.66, 6.53], [-1.88, 3.77, 6.53], [-3.77, 3.77, 8.21], [-1.89, 5.65, 8.3], [-3.77, 5.65, 10.18], [-1.89, 3.77, 10.18], [-3.77, 3.77, 12.02], [-1.88, 5.65, 12.02], [-3.77, 5.65, 13.91], [-1.88, 3.77, 13.91], [-3.78, 3.77, 15.7], [-1.88, 5.63, 15.77], [-3.74, 5.64, 17.71], [-1.89, 3.77, 17.61], [-3.54, 3.82, 19.46], [-1.66, 5.66, 19.65], [-3.77, 9.42, 6.53], [-1.88, 7.54, 6.53], [-3.77, 7.54, 8.21], [-1.89, 9.42, 8.3], [-3.77, 9.42, 10.18], [-1.89, 7.54, 10.18], [-3.77, 7.54, 12.02], [-1.88, 9.42, 12.02], [-3.77, 9.42, 13.91], [-1.88, 7.54, 13.91], [-3.81, 7.57, 15.76], [-1.86, 9.44, 15.78], [-3.78, 9.45, 17.55], [-1.95, 7.52, 17.57], [-3.69, 7.09, 19.82], [-2.21, 9.18, 19.62], [0.0, 1.89, 6.53], [-5.65, 3.77, 6.53], [-7.53, 3.77, 8.21], [-5.66, 5.65, 8.3], [-0.0, 1.88, 10.18], [-5.66, 3.77, 10.18], [0.0, 0.0, 12.02], [-5.65, 5.65, 12.02], [0.0, 1.88, 13.91], [-5.65, 3.77, 13.91], [-3.76, 11.27, 15.77], [-5.63, 5.67, 15.81], [-0.05, 1.88, 17.55], [-5.63, 3.75, 17.69], [-7.29, 3.83, 19.54], [-5.75, 5.77, 19.37], [0.0, 5.66, 6.53], [-5.65, 7.54, 6.53], [0.0, 3.77, 8.21], [1.88, 5.65, 8.3], [-0.0, 5.65, 10.18], [1.88, 3.77, 10.18], [0.0, 3.77, 12.02], [1.88, 5.65, 12.02], [-0.0, 5.65, 13.91], [1.88, 3.77, 13.91], [0.04, 3.77, 15.75], [1.86, 5.68, 15.77], [0.04, 5.64, 17.66], [1.91, 3.86, 17.66], [-0.43, 3.39, 19.52], [2.5, 5.69, 19.99], [-3.77, 1.89, 6.53], [1.89, 7.54, 6.53], [0.0, 7.54, 8.21], [-1.89, 1.88, 8.3], [-0.0, 9.42, 10.18], [1.88, 7.54, 10.18], [0.0, 7.54, 12.02], [-1.88, 1.88, 12.02], [0.0, 9.42, 13.91], [1.88, 7.54, 13.91], [0.01, 7.51, 15.82], [-1.94, 1.86, 15.78], [-3.76, 1.94, 17.72], [1.92, 7.53, 17.72], [-0.12, 7.62, 19.15], [-1.89, 1.23, 20.22], [-1.66, 5.89, 33.68], [-2.67, 3.98, 33.79], [0.12, 4.91, 32.79], [1.31, 6.88, 32.51], [-3.55, 3.69, 31.66], [-2.35, 5.66, 31.5], [0.46, 6.6, 30.38], [-0.71, 4.64, 30.24], [-1.52, 5.94, 29.34], [-2.72, 3.97, 29.23], [0.13, 4.91, 28.08], [1.31, 6.88, 27.97], [-3.52, 3.7, 27.06], [-2.34, 5.66, 26.95], [0.49, 6.61, 25.79], [-0.69, 4.64, 25.68], [-1.51, 5.95, 24.79], [-2.69, 3.98, 24.67], [0.07, 4.91, 23.5], [1.31, 6.88, 23.41], [-3.57, 3.69, 22.61], [-2.43, 5.66, 22.22], [0.47, 6.55, 21.29], [-0.66, 4.64, 21.25], [-0.72, 3.06, 33.68], [-1.73, 1.16, 33.79], [-6.48, 5.85, 32.79], [-5.29, 7.82, 32.51], [1.16, 8.4, 31.66], [-1.41, 2.83, 31.5], [1.41, 3.77, 30.38], [0.23, 1.81, 30.24], [-0.58, 3.11, 29.34], [-1.77, 1.14, 29.23], [-6.47, 5.86, 28.08], [-5.28, 7.82, 27.97], [1.19, 8.41, 27.06], [-1.4, 2.84, 26.95], [1.43, 3.78, 25.8], [0.25, 1.82, 25.68], [-0.57, 3.12, 24.79], [-1.74, 1.15, 24.65], [1.01, 2.08, 23.5], [-5.3, 7.83, 23.42], [1.15, 8.4, 22.56], [-1.45, 2.84, 22.23], [1.45, 3.77, 21.28], [0.22, 1.81, 20.99], [-7.32, 4.0, 33.68], [-4.56, 9.64, 33.79], [-5.54, 3.03, 32.79], [-4.35, 5.0, 32.51], [2.1, 5.57, 31.66], [3.3, 7.54, 31.5], [-5.19, 4.71, 30.38], [-2.6, 10.29, 30.24], [-7.17, 4.05, 29.34], [-4.6, 9.62, 29.23], [-5.53, 3.03, 28.08], [-4.34, 5.0, 27.97], [2.13, 5.58, 27.06], [3.31, 7.55, 26.95], [-5.16, 4.72, 25.8], [-2.58, 10.29, 25.68], [-7.17, 4.06, 24.79], [-4.57, 9.63, 24.66], [-5.57, 3.0, 23.52], [-4.35, 5.0, 23.46], [2.09, 5.57, 22.57], [3.27, 7.53, 22.23], [-5.19, 4.71, 21.38], [-2.52, 10.35, 21.31], [-2.61, 8.72, 33.68], [-3.61, 6.81, 33.79], [-0.83, 7.74, 32.79], [-3.4, 2.17, 32.51], [-4.49, 6.52, 31.66], [-3.3, 8.49, 31.5], [-0.48, 9.43, 30.38], [-1.65, 7.46, 30.24], [-2.46, 8.76, 29.34], [-3.66, 6.8, 29.23], [-0.82, 7.74, 28.08], [-3.4, 2.17, 27.97], [-4.47, 6.53, 27.06], [-3.28, 8.49, 26.95], [-0.45, 9.43, 25.79], [-1.63, 7.47, 25.67], [-2.45, 8.77, 24.8], [-3.63, 6.81, 24.66], [-0.87, 7.73, 23.47], [-3.4, 2.17, 23.43], [-4.52, 6.52, 22.6], [-3.34, 8.47, 22.19], [-0.41, 9.44, 21.29], [-1.65, 7.47, 20.92]], "relaxed_positions_A": [[-3.77, 5.66, 6.53], [-1.88, 3.77, 6.53], [-3.77, 3.77, 8.21], [-1.89, 5.65, 8.3], [-3.77, 5.65, 10.18], [-1.89, 3.77, 10.18], [-3.77, 3.77, 12.02], [-1.88, 5.65, 12.02], [-3.77, 5.65, 13.91], [-1.88, 3.77, 13.91], [-3.77, 3.76, 15.69], [-1.9, 5.65, 15.79], [-3.74, 5.62, 17.75], [-1.88, 3.77, 17.59], [-3.6, 3.79, 19.42], [-1.68, 5.63, 19.68], [-3.77, 9.42, 6.53], [-1.88, 7.54, 6.53], [-3.77, 7.54, 8.21], [-1.89, 9.42, 8.3], [-3.77, 9.42, 10.18], [-1.89, 7.54, 10.18], [-3.77, 7.54, 12.02], [-1.88, 9.42, 12.02], [-3.77, 9.42, 13.91], [-1.88, 7.54, 13.91], [-3.82, 7.57, 15.77], [-1.87, 9.43, 15.8], [-3.8, 9.46, 17.63], [-2.01, 7.52, 17.63], [-3.63, 7.2, 19.71], [-2.01, 9.34, 19.57], [0.0, 1.89, 6.53], [-5.65, 3.77, 6.53], [-7.53, 3.77, 8.21], [-5.66, 5.65, 8.3], [-0.0, 1.88, 10.18], [-5.66, 3.77, 10.18], [0.0, 0.0, 12.02], [-5.65, 5.65, 12.02], [0.0, 1.88, 13.91], [-5.65, 3.77, 13.91], [-3.75, 11.28, 15.77], [-5.61, 5.67, 15.8], [-0.02, 1.91, 17.54], [-5.63, 3.75, 17.67], [-7.31, 3.9, 19.48], [-5.77, 5.8, 19.4], [0.0, 5.66, 6.53], [-5.65, 7.54, 6.53], [0.0, 3.77, 8.21], [1.88, 5.65, 8.3], [-0.0, 5.65, 10.18], [1.88, 3.77, 10.18], [0.0, 3.77, 12.02], [1.88, 5.65, 12.02], [0.0, 5.65, 13.91], [1.88, 3.77, 13.91], [0.04, 3.78, 15.73], [1.89, 5.72, 15.79], [0.03, 5.65, 17.63], [1.92, 3.86, 17.64], [-0.62, 3.17, 19.6], [2.78, 5.71, 20.34], [-3.77, 1.89, 6.53], [1.89, 7.54, 6.53], [0.0, 7.54, 8.21], [-1.89, 1.88, 8.3], [-0.0, 9.42, 10.18], [1.88, 7.54, 10.18], [0.0, 7.54, 12.02], [-1.88, 1.88, 12.02], [0.0, 9.42, 13.91], [1.88, 7.54, 13.91], [-0.01, 7.5, 15.78], [-1.93, 1.84, 15.8], [-3.73, 1.94, 17.75], [1.94, 7.56, 17.81], [-0.12, 7.58, 19.13], [-1.92, 1.11, 20.37], [-1.72, 5.81, 33.77], [-2.72, 3.91, 33.88], [0.06, 4.83, 32.87], [1.26, 6.8, 32.59], [-3.6, 3.61, 31.75], [-2.41, 5.58, 31.59], [0.41, 6.52, 30.46], [-0.76, 4.56, 30.33], [-1.57, 5.86, 29.43], [-2.77, 3.89, 29.32], [0.07, 4.84, 28.17], [1.26, 6.8, 28.05], [-3.58, 3.62, 27.15], [-2.39, 5.59, 27.03], [0.44, 6.53, 25.86], [-0.75, 4.56, 25.75], [-1.57, 5.86, 24.86], [-2.74, 3.9, 24.75], [0.02, 4.83, 23.55], [1.26, 6.8, 23.49], [-3.63, 3.61, 22.68], [-2.48, 5.58, 22.25], [0.44, 6.48, 21.34], [-0.68, 4.55, 21.28], [-0.77, 2.98, 33.77], [-1.78, 1.08, 33.88], [-6.53, 5.78, 32.87], [-5.34, 7.74, 32.59], [1.11, 8.32, 31.75], [-1.46, 2.75, 31.59], [1.35, 3.69, 30.46], [0.18, 1.73, 30.33], [-0.63, 3.03, 29.43], [-1.83, 1.06, 29.32], [-6.52, 5.78, 28.17], [-5.34, 7.74, 28.05], [1.13, 8.33, 27.15], [-1.45, 2.76, 27.03], [1.38, 3.71, 25.87], [0.2, 1.74, 25.75], [-0.63, 3.04, 24.86], [-1.8, 1.08, 24.75], [0.96, 2.0, 23.55], [-5.35, 7.75, 23.49], [1.11, 8.32, 22.63], [-1.49, 2.77, 22.37], [1.43, 3.7, 21.31], [0.19, 1.75, 21.12], [-7.37, 3.93, 33.77], [-4.61, 9.56, 33.88], [-5.59, 2.95, 32.87], [-4.4, 4.92, 32.59], [2.05, 5.5, 31.75], [3.25, 7.47, 31.59], [-5.24, 4.64, 30.46], [-2.65, 10.21, 30.33], [-7.22, 3.97, 29.43], [-4.65, 9.54, 29.32], [-5.58, 2.95, 28.17], [-4.39, 4.92, 28.05], [2.08, 5.51, 27.15], [3.26, 7.47, 27.03], [-5.22, 4.64, 25.88], [-2.64, 10.21, 25.75], [-7.22, 3.97, 24.86], [-4.62, 9.55, 24.74], [-5.63, 2.92, 23.56], [-4.4, 4.92, 23.52], [2.06, 5.5, 22.62], [3.23, 7.49, 22.39], [-5.24, 4.61, 21.4], [-2.68, 10.25, 21.3], [-2.66, 8.64, 33.77], [-3.67, 6.73, 33.88], [-0.88, 7.66, 32.87], [-3.46, 2.09, 32.59], [-4.55, 6.44, 31.75], [-3.35, 8.41, 31.59], [-0.53, 9.35, 30.46], [-1.71, 7.38, 30.33], [-2.51, 8.69, 29.43], [-3.71, 6.72, 29.32], [-0.87, 7.66, 28.17], [-3.45, 2.09, 28.05], [-4.52, 6.45, 27.15], [-3.33, 8.41, 27.03], [-0.5, 9.35, 25.87], [-1.69, 7.39, 25.75], [-2.51, 8.68, 24.86], [-3.68, 6.72, 24.74], [-0.92, 7.64, 23.54], [-3.46, 2.09, 23.52], [-4.57, 6.43, 22.69], [-3.37, 8.35, 22.33], [-0.43, 9.36, 21.38], [-1.67, 7.44, 20.96]], "largest_force_eV_per_A": 0.054}, "run_times": ["structure search with the learned potential PET-MAD and D3 (176 atoms): 462 s on 16 vCPUs (AMD EPYC).", "r²SCAN+rVV10 relaxation of a slab in our DFT code, 7 runs (80 to 176 atoms): 61 to 843 s each on 16 vCPUs (Intel Xeon).", "r²SCAN+rVV10 single point of a slab in our DFT code, 5 runs (80 to 176 atoms): 101 to 387 s each on 16 vCPUs (Intel Xeon).", "r²SCAN+rVV10 single point of a slab in our DFT code, 2 runs (176 atoms): 302 to 499 s each on 60 vCPUs (Intel Xeon)."]}